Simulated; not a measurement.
{"formula": "Sn4SbP2", "space_group": "R-3m", "property": "Mössbauer parameters", "of": {"nucleus": "121Sb"}, "method": {"name": "r²SCAN+rVV10", "program": "dft", "known_error": "In our tests its isomer shifts missed 16 measured ones by 0.5 mm/s on average, and its quadrupole couplings missed 83 measured ones of various elements, three of them Sb's, by 10% in the median."}, "notes": ["The parameters are for atoms at rest. Velocities are for the γ ray of 37.13 keV. The coupling is eQVzz, for the ground level's tabulated quadrupole moment Q of −543 mb (Stone, IAEA, INDC(NDS)-0833, 2021).", "The isomer shift is against InSb, from the density at the nucleus by a straight line that is fitted to the measured shifts of 16 sites. In our tests that line put InSb itself at +0.47 mm/s, and not at zero. How well it ranks similar crystals hasn't been tested.", "Spin–orbit coupling is left out, which can move the gradients at and beside Sn and Sb. In our tests it moved some heavy elements' by next to nothing, and Bi's in Bi₂Se₃ by over half."], "structure": {"cell": {"a": 4.088, "c": 36.157}, "sites": [["Sn", "6c", 0, 0, 0.1356], ["Sn", "6c", 0, 0, 0.2827], ["Sb", "3a", 0, 0, 0], ["P", "6c", 0, 0, 0.4323]], "relaxed_in": "r²SCAN+rVV10", "starting_structure": "a calculated one from the Open Quantum Materials Database"}, "values": {"sites": {"Sb": {"isomer_shift_mm_per_s": -0.38, "quadrupole_coupling_mm_per_s": -3.63, "Vzz_1e21_V_per_m2": 8.28, "asymmetry": 0, "Vzz_axis": "along c"}}}, "ground_state": {"method": "r²SCAN+rVV10", "program": "dft", "energy_above_hull_meV_per_atom": 49, "magnetic_order": "none"}, "notes_on_the_results": {"notes": ["By Löwdin's projections, Sb's valence shell holds 1.59 s and 3.47 p electrons, of which the p orbital along the axis of Vzz holds 1.11 electrons, and the two across it 1.18 each on average. These counts move charge from anions to cations, so they compare only between sites with like neighbours, and to about 0.03 electron. In our tests an imbalance of under 0.2 electron followed the gradient poorly. In a few test crystals an s electron was worth about −19 mm/s of shift, and a p electron +1."]}, "run_times": {"this_property": ["r²SCAN+rVV10 single point with electric field gradients, 2 runs (7 atoms): 6 s (1,250 k-points) and 11 s (2,646 k-points) on 16 vCPUs (AMD EPYC).", "r²SCAN+rVV10 single point (7 atoms, 675 k-points): 27 s on 4 vCPUs (AMD EPYC).", "Together these used 6.3 vCPU-minutes."]}}